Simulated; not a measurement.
{"formula": "Pr3Ga3Ge2O10S3", "space_group": "P-62c", "property": "relaxed structure and ground state", "method": {"name": "B3LYP", "program": "our DFT code", "in_general": "The crystal is relaxed with density functional theory in our DFT code, a plane-wave PAW code, using B3LYP, a hybrid functional that was fitted to molecules, with a fifth of exact exchange, with spin. DFT starts from a learned potential's guess (PET-MAD or PET-OMat) where that lies near the starting structure, and from the starting structure too where the guess goes far. A few collinear magnetic orders are tried wherever a moment survives, and the relaxation keeps the starting symmetry unless such an order lowers it. All this is at 0 K, for perfectly ordered crystals, without zero-point energy, spin–orbit coupling, a Hubbard U or long-range dispersion forces. Here r²SCAN relaxes each crystal first and searches its magnetic orders. B3LYP then relaxes it again on a coarser k-mesh, and its energy is corrected to the usual mesh by the change that r²SCAN shows between the two. In HSE06, where we tested it, that leaves an error of about 2 meV per atom in an insulator, and up to 20 in a metal. Where both functionals give a crystal no moments and a gap of over 0.15 eV, and r²SCAN shows that the coarser mesh displaces its structure, that is corrected in the same way.", "caveats": ["Holding 4f in the core can leave false steps in formation energy against La and Lu, which keep it in the valence. We haven't measured them in B3LYP. A frozen 4f shell overstates the lanthanides' contraction. In our r²SCAN tests against measured cells, insulators' volumes were typically 2% too large with Pr or Nd and 1 to 2% too small with Dy to Tm, against 0.5% too large with Y, La or Lu.", "Pr's filled 4f level can really lie above the anions' bands, and narrow the gap greatly. Pr₂O₃'s measured optical gap is 3.9 eV (quoted by Boust et al., arXiv:2110.00400), while in our test HSE06 gave 5.3 with that shell frozen.", "The starting structure is from Yan et al., Dalton Transactions, 2025, doi:10.1039/d5dt01100k, with one misprinted coordinate corrected.", "Our PAW files hold the 4f electrons of Pr in the core, as those of a trivalent ion, so its 4f moments and levels are left out unless a method treats that shell by name."]}, "notes": ["Pr is calculated as trivalent, with its 4f electrons held in the core, so their moment and levels are left out. Its PAW file is pslibrary's, regenerated by Quantum ESPRESSO 7.5's atomic code with an added f projector that was set by agreement with VASP."], "structure": {"cell": {"a": 10.239, "c": 7.488}, "sites": [["Pr", "6h", 0.0265, 0.3863, 0.25], ["Ga", "6g", 0.8124, 0, 0], ["Ge", "4f", "1/3", "2/3", 0.0102], ["O", "2c", "1/3", "2/3", 0.25], ["O", "6g", 0.1768, 0, 0], ["O", "12i", 0.1599, 0.5073, 0.5341], ["S", "6h", 0.0213, 0.6976, 0.25]], "relaxed_in": "B3LYP", "starting_structure": "a measured one, from a paper's table", "before_relaxation": {"space_group": "P-62c", "cell": {"a": 10.092, "c": 7.425}, "sites": [["Pr", "6h", 0.0239, 0.3814, 0.25], ["Ga", "6g", 0.8094, 0, 0], ["Ge", "4f", "1/3", "2/3", 0.0114], ["O", "2c", "1/3", "2/3", 0.25], ["O", "6g", 0.1764, 0, 0], ["O", "12i", 0.16, 0.5033, 0.5342], ["S", "6h", 0.0163, 0.6903, 0.25]]}}, "values": {"volume_Å3_per_atom": 16.19, "density_g_per_cm3": 5.05, "formation_energy_eV_per_atom": -2.317, "band_gap_eV": 4.71, "magnetic_order_without_4f_moments": "none"}, "notes_on_the_results": {"notes": ["Relaxed Pr₃Ga₃Ge₂O₁₀S₃: space group P-62c, 42 atoms in the primitive cell, 16.19 Å³ per atom, 5.05 g/cm³", "Neighbours: Pr has 7 O at 2.38 to 3.02 Å and 2 S at 3.19 and 3.21 Å [1 more S at 3.91 Å]. Ga has 2 O at 1.87 Å (114° apart) and 2 S at 2.28 Å [GaO₂S₂ tetrahedron, angles 104 to 114°]. Ge has 4 O (3 at 1.74 and 1 at 1.80 Å) [GeO₄, with angles of 101 and 116°]. O1 has 2 Ge at 1.80 Å (180° apart) and 3 Pr at 3.02 Å. O2 has 2 Ga at 1.87 Å (126° apart) and 2 Pr at 2.76 Å. O3 has 1 Ge at 1.74 Å and 2 Pr at 2.38 and 2.50 Å. S has 2 Ga at 2.28 Å (110° apart) and 2 Pr at 3.19 and 3.21 Å. The shortest Ga–Ga distance is 3.33 Å, Pr–Ge 3.51 Å, Ge–Ge 3.59 Å, Pr–Ga 3.70 Å and Pr–Pr 3.77 Å.", "Formation energy: −2.317 eV per atom, from double hcp Pr (space group P6_3/mmc), α-Ga (space group Cmce), Ge (space group Fd-3m), O₂ molecules and orthorhombic S₈ (space group Fddd).", "Holding 4f in the core can leave false steps in formation energy against La and Lu, which keep it in the valence. We haven't measured them in B3LYP. A frozen 4f shell overstates the lanthanides' contraction. In our r²SCAN tests against measured cells, insulators' volumes were typically 2% too large with Pr or Nd and 1 to 2% too small with Dy to Tm, against 0.5% too large with Y, La or Lu. Pr's filled 4f level can really lie above the anions' bands, and narrow the gap greatly. Pr₂O₃'s measured optical gap is 3.9 eV (quoted by Boust et al., arXiv:2110.00400), while in our test HSE06 gave 5.3 with that shell frozen.", "Magnetism: no moments. Pr's 4f moment is left out, since its 4f electrons are held in the core.", "r²SCAN had relaxed the crystal to 15.60 Å³ per atom.", "Band gap (B3LYP): 4.71 eV. Whether it is direct is left open, since the calculated cell is nearly 2 copies of a smaller one, whose bands it folds together. On this structure r²SCAN's gap is 3.61 eV."]}, "run_times": {"this_calculation": ["The learned potential PET-OMat, first guess at the structure, which DFT may not use (42 atoms): 14 s on 4 vCPUs (AMD EPYC).", "Our DFT code, r²SCAN single point, 3 runs (42 atoms): from 20 s to 56 s (both of those: 80 k-points) on 16 vCPUs (Intel Xeon), summing to 1.7 min.", "Our DFT code, r²SCAN single point (42 atoms, 12 k-points): 15 s on 4 vCPUs (AMD EPYC).", "Our DFT code, r²SCAN relaxation (42 atoms, 3×3×3 k-mesh, 6 steps): 22 s on 16 vCPUs (AMD EPYC).", "Our DFT code, B3LYP relaxation (42 atoms, 12 k-points, 8 steps): 23 min on 16 vCPUs (Intel Xeon).", "Our DFT code, r²SCAN single point with band energies, 2 runs (42 atoms, 3×3×3 k-mesh): 18 s (bands at 12 k-points) and 66 s (bands at 24 k-points) on 16 vCPUs.", "Our DFT code, B3LYP single point with band energies (42 atoms, 12 k-points, bands at 1 k-point): 3.8 min on 16 vCPUs (Intel Xeon).", "Together these used 8.2 vCPU-hours."]}}